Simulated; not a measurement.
{"formula": "Pt4Ag", "space_group": "R-3m", "property": "orbital make-up of the electronic states", "method": {"name": "r²SCAN, with Löwdin's projections of the states", "program": "our DFT code", "known_error": "In our tests on 61 crystals, our DFT code and VASP agreed within 0.05 eV on a centre and 1 point on a share nine times in ten, but another choice of orbitals often changes a share by 10 to 60% of itself, and typically moves a centre by 0.1 eV, or by 0.3 for an early metal's d and 0.7 for a metal's p."}, "notes": ["Our DFT code projects the states on free atoms' orbitals, made orthogonal by Löwdin's method, and our own script averages over energy, so counts and shares are approximate.", "A shell's centre is the mean energy of the middle 80% of its filled states, over all its element's atoms, and its marks are the means around their 10% and 90% points. Its count includes its share of the bonds, so a formally empty shell has one too.", "Energies are from the Fermi level, and states are counted down to −12 eV. A shell may have gaps between its marks, so its centre is a mean and needn't be a level. Weight in a distant band can pull a mark far out, and the centre too.", "Densities of states are of both spins, and are converged to about 5%, except beside narrow peaks and in dips. Those at the Fermi level are averaged over about 0.1 eV, so beside a steep edge they take in its tail.", "The rest of the states lies in shells that aren't named, such as most elements' outer s, or in no orbital, as between the atoms. Most metals' empty p shells aren't projected on, so their neighbours' counts and shares take in part of that weight.", "These states are calculated without spin–orbit coupling, which would split Pt 5d."], "structure": {"cell": {"a": 2.771, "c": 35.138}, "sites": [["Pt", "6c", 0, 0, 0.1995], ["Pt", "6c", 0, 0, 0.4012], ["Ag", "3a", 0, 0, 0]], "relaxed_in": "r²SCAN", "starting_structure": "a calculated one from the Materials Project"}, "values": {"filled_shells": {"Pt 5d": {"electrons_per_atom": 9.0, "centre_eV": -3.2, "lower_mark_eV": -6.0, "upper_mark_eV": -0.6}, "Ag 4d": {"electrons_per_atom": 9.8, "centre_eV": -4.49, "lower_mark_eV": -6.1, "upper_mark_eV": -2.5}}, "states_at_the_fermi_level_per_eV_per_atom": 1.24, "mean_states_per_eV_per_atom_in_ranges_from_the_fermi_level": {"−1.5 to 0 eV": 1.24, "−0.3 to 0 eV": 1.47, "0 to 0.3 eV": 1.07, "0 to 1.5 eV": 0.46}, "shares_at_the_fermi_level_percent": {"Pt 5d": 93, "Ag 4d": 2, "the rest": 5}, "states_at_the_fermi_level_per_eV_per_atom_of_its_element": {"Pt 5d": 1.44, "Ag 4d": 0.11}}, "ground_state": {"method": "r²SCAN", "program": "our DFT code", "energy_above_hull_meV_per_atom": 24, "magnetic_order": "none"}, "notes_on_the_results": {"notes": ["Within 1.5 eV of the Fermi level the density of states, per eV and atom and averaged over about 0.1 eV, is highest (1.52) at −0.10 eV. Within 1.5 eV of the Fermi level it is lowest (0.27) at the upper end of that range."]}, "run_times": {"this_property": ["Our DFT code, r²SCAN single point with density of states (5 atoms, 15×15×15 k-mesh, 27×27×27 k-mesh for the density of states): 34 s on 16 vCPUs (AMD EPYC)."]}}